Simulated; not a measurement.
{"formula": "C16H12CuN8", "space_group": "C2/c", "property": "band gap", "method": {"name": "HSE06, without phonons or spin–orbit coupling", "program": "dft", "known_error": "In our tests on 44 magnetic insulators of 3d metals, HSE06 missed the measured gap, mostly an edge of absorption, by 0.7 eV on average, and was usually too wide."}, "notes": ["Excitations within a partly filled d shell can absorb light far below this gap.", "Coordinates of k are in the reciprocal axes of the conventional cell.", "The remaining notes are on the crystal's structure and ground state.", "r²SCAN+rVV10 can choose the wrong magnetic order, or give one to a crystal that really has none."], "caution": "The crystal's structure or ground state is in some doubt; see the notes after the results.", "values": {"band_gap_eV": 3.94, "gap_type": "direct", "valence_top_at": "zone-boundary point k = (1, 0, 0)", "conduction_bottom_at": "zone-boundary point k = (1, 0, 0)", "least_direct_gap_eV": 3.94, "sizes_of_the_largest_moments_within_atomic_spheres_μB": {"Cu": 0.75}}, "structure": {"cell": {"a": 18.073, "b": 8.96, "c": 12.754, "beta": 129.33}, "sites": [["Cu", "4c", 0.25, 0.25, 0], ["C", "8f", 0.047, 0.1305, 0.261], ["C", "8f", 0.0549, 0.1935, 0.9355], ["C", "8f", 0.1054, 0.2694, 0.329], ["C", "8f", 0.1074, 0.1876, 0.6813], ["C", "8f", 0.107, 0.3428, 0.4269], ["C", "8f", 0.1583, 0.3329, 0.2953], ["C", "8f", 0.1553, 0.4761, 0.4805], ["C", "8f", 0.2047, 0.4676, 0.3527], ["N", "8f", 0.0191, 0.1963, 0.5716], ["N", "8f", 0.1283, 0.1902, 0.9575], ["N", "8f", 0.1894, 0.1814, 0.7726], ["N", "8f", 0.2013, 0.4599, 0.9415], ["H", "8f", 0.0331, 0.1163, 0.1647], ["H", "8f", 0.0684, 0.2992, 0.4592], ["H", "8f", 0.0896, 0.0338, 0.3232], ["H", "8f", 0.1631, 0.2799, 0.2234], ["H", "8f", 0.1573, 0.4637, 0.0559], ["H", "8f", 0.2445, 0.4788, 0.826]], "relaxed_in": "r²SCAN+rVV10", "starting_structure": "a measured one from the Crystallography Open Database"}, "ground_state": {"method": "r²SCAN+rVV10", "program": "dft", "energy_above_hull_meV_per_atom": 270, "band_gap_eV": 1.81, "magnetic_order": "ferromagnetic", "kind_of_order_is_decided_in_this_method": false}, "notes_on_the_results": {"notes": ["Both edges belong to the minority spin.", "The remaining notes are on the crystal's structure and ground state.", "The magnetic order is undecided, since the lowest states are too close to rank with confidence. The spins lie 7.0 Å or more apart and hardly couple, so they would be paramagnetic at all but the lowest temperatures."]}, "run_times": {"this_property": ["HSE06 single point with band energies (74 atoms, 16 k-points, bands at 3 k-points, spin-polarised): 77 s on 32 vCPUs (AMD EPYC)."]}}